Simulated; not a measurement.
{"formula": "PdAu2F6", "space_group": "P-1", "property": "infrared spectrum", "method": {"name": "r²SCAN+rVV10, from the harmonic vibrations at Γ and the Born charges, with the response to a field in r²SCAN", "program": "dft", "known_error": "In our tests of r²SCAN on 200 measured infrared and Raman lines of 41 crystals, half of the frequencies were within 1.6% and nine in ten within 7%, soft ones worst, but no intensity was compared with a measurement."}, "notes": ["By symmetry, the optical modes are 12Ag, seen in Raman spectra alone; and 12Au, seen in infrared spectra alone.", "Only a few kinds of bond are examined in naming a mode's motion, so it may also stretch others.", "The lines are at their harmonic, transverse frequencies. Stability away from Γ wasn't calculated. Intensities are areas, averaged over directions and for a mole of the formula as it's written. A relative one has the largest as 100, and is null where symmetry forbids the line. Only the main shares of the kinetic energy are given.", "The values leave out spin–orbit coupling."], "caution": "The crystal's structure or ground state is in some doubt; see the notes after the results.", "structure": {"cell": {"a": 4.407, "b": 4.638, "c": 6.352, "alpha": 75.46, "beta": 91.36, "gamma": 90.79}, "sites": [["Pd", "1a", 0, 0, 0], ["Au", "2i", 0.4215, 0.5895, 0.6621], ["F", "2i", 0.0682, 0.3106, 0.7228], ["F", "2i", 0.2401, 0.139, 0.379], ["F", "2i", 0.3252, 0.7474, 0.9416]], "relaxed_in": "r²SCAN+rVV10", "starting_structure": "a calculated one from the Alexandria database"}, "values": {"infrared_active_lines": 12, "strongest_line_cm-1": 495, "its_intensity_km_per_mol": 951, "total_intensity_km_per_mol": 2312, "highest_polar_longitudinal_frequency_cm-1": 616, "lines": [{"frequency_cm-1": 53, "symmetry": "Ag", "relative_intensity": null, "raman_active": true, "kinetic_energy": "F 61%, Au 39%"}, {"frequency_cm-1": 85, "symmetry": "Ag", "relative_intensity": null, "raman_active": true, "kinetic_energy": "Au 89%"}, {"frequency_cm-1": 89, "symmetry": "Au", "relative_intensity": 0, "raman_active": false, "kinetic_energy": "Pd 49%, F 35%, Au 17%"}, {"frequency_cm-1": 121, "symmetry": "Au", "relative_intensity": 0, "raman_active": false, "kinetic_energy": "Pd 52%, F 31%, Au 18%"}, {"frequency_cm-1": 126, "symmetry": "Ag", "relative_intensity": null, "raman_active": true, "kinetic_energy": "F 56%, Au 44%"}, {"frequency_cm-1": 151, "symmetry": "Au", "relative_intensity": 7, "raman_active": false, "kinetic_energy": "Pd 43%, F 38%, Au 20%"}, {"frequency_cm-1": 162, "symmetry": "Ag", "relative_intensity": null, "raman_active": true, "kinetic_energy": "F 68%, Au 32%"}, {"frequency_cm-1": 169, "symmetry": "Au", "relative_intensity": 3, "raman_active": false, "kinetic_energy": "F 78%"}, {"frequency_cm-1": 192, "symmetry": "Au", "relative_intensity": 2, "raman_active": false, "kinetic_energy": "F 63%, Pd 28%"}, {"frequency_cm-1": 192, "symmetry": "Ag", "relative_intensity": null, "raman_active": true, "kinetic_energy": "F 82%, Au 18%"}, {"frequency_cm-1": 199, "symmetry": "Ag", "relative_intensity": null, "raman_active": true, "kinetic_energy": "F 71%, Au 29%"}, {"frequency_cm-1": 218, "symmetry": "Au", "relative_intensity": 5, "raman_active": false, "kinetic_energy": "F 84%"}, {"frequency_cm-1": 231, "symmetry": "Au", "relative_intensity": 1, "raman_active": false, "kinetic_energy": "F 95%"}, {"frequency_cm-1": 236, "symmetry": "Ag", "relative_intensity": null, "raman_active": true, "kinetic_energy": "F 92%"}, {"frequency_cm-1": 301, "symmetry": "Ag", "relative_intensity": null, "raman_active": true, "kinetic_energy": "F 80%, Au 20%"}, {"frequency_cm-1": 324, "symmetry": "Au", "relative_intensity": 26, "raman_active": false, "kinetic_energy": "F 89%"}, {"frequency_cm-1": 359, "symmetry": "Ag", "relative_intensity": null, "raman_active": true, "kinetic_energy": "F 94%"}, {"frequency_cm-1": 415, "symmetry": "Au", "relative_intensity": 9, "raman_active": false, "kinetic_energy": "F 76%, Pd 20%"}, {"frequency_cm-1": 484, "symmetry": "Ag", "relative_intensity": null, "raman_active": true, "kinetic_energy": "F 98%", "motion": "stretches Pd–F and Au–F"}, {"frequency_cm-1": 495, "symmetry": "Au", "relative_intensity": 100, "raman_active": false, "kinetic_energy": "F 76%, Pd 24%", "motion": "stretches Pd–F"}, {"frequency_cm-1": 533, "symmetry": "Ag", "relative_intensity": null, "raman_active": true, "kinetic_energy": "F 98%", "motion": "stretches Au–F and Pd–F"}, {"frequency_cm-1": 535, "symmetry": "Au", "relative_intensity": 42, "raman_active": false, "kinetic_energy": "F 91%", "motion": "stretches Au–F and Pd–F"}, {"frequency_cm-1": 577, "symmetry": "Au", "relative_intensity": 49, "raman_active": false, "kinetic_energy": "F 89%", "motion": "stretches Au–F"}, {"frequency_cm-1": 588, "symmetry": "Ag", "relative_intensity": null, "raman_active": true, "kinetic_energy": "F 89%", "motion": "stretches Au–F"}]}, "ground_state": {"method": "r²SCAN+rVV10", "program": "dft", "energy_above_hull_meV_per_atom": 50, "magnetic_order": "none"}, "notes_on_the_results": {"notes": ["The Born charges, as means over directions and each element's atoms, are 1.93 for Pd, 2.35 for Au and −1.11 for F. A line's dipole needn't follow from the mean Born charges, since their principal values run from 0.88 to 2.76 for Pd, from 1.05 to 3.08 for Au and from −3.23 to −0.22 for F.", "The remaining notes are on the crystal's structure and ground state.", "In r²SCAN+rVV10, a gap as narrow as this crystal's is often half the real one, or less."]}, "run_times": {"this_property": ["r²SCAN+rVV10 finite-difference Γ-point phonons with their ground state (9 atoms, 288 k-points): 5.2 min on 16 vCPUs (Intel Xeon).", "r²SCAN DFPT permittivity and Born charges with their ground state (9 atoms, 288 k-points, further k-points of its own for the field's response): 3.0 min on 16 vCPUs (Intel Xeon).", "Together these used 2.2 vCPU-hours."]}}